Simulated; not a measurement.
{"formula": "CdBeBr4", "space_group": "P-42c", "property": "effective masses", "method": {"name": "r²SCAN+rVV10 without spin–orbit coupling or phonons, as the bare bands' conductivity masses, averaged over each edge's carriers at 300 K", "program": "The DFT code and BoltzTraP2 26.3.1", "known_error": "We have no test on bands as narrow as its holes', whose masses depend strongly on the functional, and whose real carriers often hop as small polarons, while in our tests the electrons' masses of 12 semiconductors were 8% off HSE06's."}, "notes": ["A carrier's mass is the harmonic mean over directions.", "The distance to the next band is the least at one k-point, among the states within 0.1 eV of the edge.", "The remaining notes are on the crystal's structure and ground state.", "The gap of a halide in r²SCAN+rVV10 is typically 25 to 35% too narrow, by our tests."], "caution": "Some of these results are doubtful; see the notes after them.", "structure": {"cell": {"a": 5.807, "c": 10.43}, "sites": [["Cd", "2e", 0, 0, 0], ["Be", "2b", 0.5, 0, 0.25], ["Br", "8n", 0.2392, 0.2914, 0.636]], "relaxed_in": "r²SCAN+rVV10", "starting_structure": "a calculated one, made by putting other elements into a structure from the Materials Project or the Crystallography Open Database and relaxing it with the learned potential PET-OMat"}, "values": {"electron_mass_mₑ": 0.33, "electron_masses_by_direction_mₑ": {"in the ab plane": 0.34, "along c": 0.32}, "electron_density_of_states_mass_mₑ": 0.33, "effective_density_of_conduction_states_at_300_K_per_cm3": 4.7e+18, "conduction_bottom_at": "Γ", "distance_to_the_next_conduction_band_eV": 1.54, "hole_mass_mₑ": 3.8, "hole_masses_by_direction_mₑ": {"in the ab plane": 4.5, "along c": 2.9}, "hole_density_of_states_mass_mₑ": 5.6, "effective_density_of_valence_states_at_300_K_per_cm3": 3.3e+20, "valence_top_at": "M", "distance_to_the_next_valence_band_eV": 0.07}, "ground_state": {"method": "r²SCAN+rVV10", "program": "dft", "energy_above_hull_meV_per_atom": 40, "magnetic_order": "none"}, "notes_on_the_results": {"notes": ["With spin–orbit coupling the valence top is at Γ, so the holes' masses may differ from these."]}, "run_times": {"this_property": ["r²SCAN+rVV10 single point with band energies (12 atoms, 36 k-points, bands at 24 k-points): 12 s on 4 vCPUs (Intel Xeon).", "r²SCAN+rVV10 single point with band energies, 5 runs (12 atoms, 36 k-points): from 9 s (bands at 32 k-points) to 40 s (bands at 320 k-points) on 16 vCPUs (Intel Xeon), summing to 1.8 min.", "BoltzTraP2, band interpolation and Boltzmann transport (12 atoms, 7 bands, 395 irreducible k-points): 9 s on 4 vCPUs (Intel Xeon).", "Together these used 29 vCPU-minutes."]}}